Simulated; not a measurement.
{"material": "amorphous Al₀.₅Hf₀.₅O₁.₅N₀.₁₇ on GaN", "family": "amorphous insulators on GaN and silicon carbide", "design": {"channel": "GaN", "host": "Al", "guest": "Hf", "share": 0.5, "nitrogen": 0.1}, "what": "one periodic stack of amorphous Al₀.₅Hf₀.₅O₁.₅N₀.₁₇ and GaN(0001), with two interfaces", "formula": "Al22Ga120Hf22H18N128O74", "method": "Quenched from the melt with the learned potential PET-MAD, and partly relaxed in r²SCAN with the channel's inner planes held. The barriers use this stack's line-up, HSE06 edges for the channel, and dielectric-dependent PBE0 edges for the vibrating glass. The channel is two mirrored halves, whose backs are capped with hydrogen and face each other across a gap.", "check_against_measurements": {"summary": "Barriers for holes were compared with 18 photoemission values from three groups, mostly of simple oxides on GaN. A change of insulator within one group's values was 0.63 eV off, against 1.03 eV for predicting no change, but among the metal oxides alone it was hardly better than predicting no change. Barriers for electrons failed the same check (1.6 eV off, no better than no change), and oxynitrides, the interface's own dipole and the other properties are unchecked.", "properties": {"barrier for holes": {"bar": "missed, with an error in a change of 0.63 eV, where 0.5 was allowed and predicting no change gives 1.03", "least_change_taken_as_resolved": "0.65 eV"}}, "failed": {"barrier for electrons": "an error in a change of 1.63 eV, against a bar of 0.50 and 1.60 for predicting no change"}}, "known_limit": "Against 12 measured cases on GaN and SiC, ten of this method's conduction edges were within about 0.8 eV, as often high as low. MgO's was about 3 eV too low, and that of an oxide of Al and Ti 1.5 eV too high. So a change in the barrier for electrons between insulators was no better than predicting none.", "caveats": ["By our own rule, a cell is partly crystallised if its cations' strongest Bragg peak is over half a perfect crystal's. Glassy ones have 0.15 to 0.4 of it, and some lie between.", "The hybrid's gaps of these glasses can miss those of real films by about 2 eV either way. Silica's is 9.9 eV against a measured 8.9 (Afanas'ev and Stesmans, 2000), and MgO's barriers on GaN are 2.3 eV for holes and 0.1 for electrons, against a measured 1.2 and 2.8 (Supardan and colleagues, 2019)."], "against_photoemission": "This very pair wasn't compared. In the check's Al₂O₃ on GaN, the insulator's conduction edge over the channel's valence edge is 0.13 eV above the median of 3 series of measurements (whose values span 0.8 eV), and the barrier for holes is within 0.1 eV of the median of 2 series of measurements (whose values span 0.8 eV). In the check's Al₀.₆₄Ti₀.₃₆O₁.₆₈ on GaN, the insulator's conduction edge over the channel's valence edge is 1.55 eV above one group's measured value, and the barrier for holes is 0.66 eV above one group's measured value. In the check's HfO₂ on GaN, the barrier for holes is 0.31 eV above the median of 2 series of measurements (whose values span 1.3 eV). Nitrogen moves the valence edge, and this design may miss by another amount.", "quench_ps": 13.8, "partly_crystallised": false, "strongest_bragg_peak_of_the_cations": 0.298, "barriers_ev": {"electrons": 1.87, "holes": 0.723}, "r2scan_gap_at_one_k_point_ev": 2.067, "largest_force_left_ev_angstrom": 0.061, "structure_from_learned_potential": {"lattice_angstrom": [[9.567, 5.524, 0.0], [-9.567, 5.524, 0.0], [0.0, 0.0, 46.279]], "sites_fractional": [["Ga", 0.0006, 0.5025, 0.606], ["Ga", 0.1688, 0.8301, 0.6054], ["Ga", 0.0057, 0.0022, 0.6091], ["Ga", 0.1742, 0.3358, 0.6065], ["Ga", 0.3339, 0.6675, 0.6064], ["Ga", 0.3337, 0.1637, 0.6064], ["Ga", 0.5034, 0.5034, 0.6038], ["Ga", 0.6754, 0.833, 0.6074], ["Ga", 0.5076, 0.0033, 0.6064], ["Ga", 0.6689, 0.3325, 0.6047], ["Ga", 0.8351, 0.6662, 0.6037], ["Ga", 0.8336, 0.1633, 0.6067], ["N", 0.168, 0.6649, 0.5916], ["N", 0.3375, 0.9985, 0.5925], ["N", 0.17, 0.1676, 0.5924], ["N", 0.3355, 0.5031, 0.5915], ["N", 0.5056, 0.8341, 0.5945], ["N", 0.5003, 0.3322, 0.5931], ["N", 0.67, 0.6689, 0.5907], ["N", 0.8384, 0.0003, 0.5927], ["N", 0.6703, 0.1667, 0.5916], ["N", 0.8349, 0.4985, 0.5909], ["N", 0.0045, 0.8356, 0.5932], ["N", 0.0026, 0.3334, 0.5948], ["Ga", 0.1669, 0.6664, 0.5498], ["Ga", 0.3341, 1.0, 0.5502], ["Ga", 0.1666, 0.1664, 0.5505], ["Ga", 0.3331, 0.5004, 0.5498], ["Ga", 0.5012, 0.8333, 0.551], ["Ga", 0.4997, 0.3328, 0.5502], ["Ga", 0.6671, 0.6677, 0.5494], ["Ga", 0.8342, 0.9997, 0.5507], ["Ga", 0.6672, 0.1663, 0.5498], ["Ga", 0.8337, 0.4998, 0.5494], ["Ga", 0.0009, 0.8347, 0.5505], ["Ga", 0.0003, 0.3331, 0.5509], ["N", 0.0, 0.5, 0.5363], ["N", 0.1667, 0.8333, 0.5363], ["N", 0.0, 0.0, 0.5363], ["N", 0.1667, 0.3333, 0.5363], ["N", 0.3333, 0.6667, 0.5363], ["N", 0.3333, 0.1667, 0.5363], ["N", 0.5, 0.5, 0.5363], ["N", 0.6667, 0.8333, 0.5363], ["N", 0.5, 0.0, 0.5363], ["N", 0.6667, 0.3333, 0.5363], ["N", 0.8333, 0.6667, 0.5363], ["N", 0.8333, 0.1667, 0.5363], ["Ga", 0.0, 0.5, 0.494], ["Ga", 0.1667, 0.8333, 0.494], ["Ga", 0.0, 0.0, 0.494], ["Ga", 0.1667, 0.3333, 0.494], ["Ga", 0.3333, 0.6667, 0.494], ["Ga", 0.3333, 0.1667, 0.494], ["Ga", 0.5, 0.5, 0.494], ["Ga", 0.6667, 0.8333, 0.494], ["Ga", 0.5, 0.0, 0.494], ["Ga", 0.6667, 0.3333, 0.494], ["Ga", 0.8333, 0.6667, 0.494], ["Ga", 0.8333, 0.1667, 0.494], ["N", 0.1667, 0.6667, 0.4802], ["N", 0.3333, 1.0, 0.4802], ["N", 0.1667, 0.1667, 0.4802], ["N", 0.3333, 0.5, 0.4802], ["N", 0.5, 0.8333, 0.4802], ["N", 0.5, 0.3333, 0.4802], ["N", 0.6667, 0.6667, 0.4802], ["N", 0.8333, 1.0, 0.4802], ["N", 0.6667, 0.1667, 0.4802], ["N", 0.8333, 0.5, 0.4802], ["N", 0.0, 0.8333, 0.4802], ["N", 1.0, 0.3333, 0.4802], ["Ga", 0.1667, 0.6667, 0.4379], ["Ga", 0.3333, 1.0, 0.4379], ["Ga", 0.1667, 0.1667, 0.4379], ["Ga", 0.3333, 0.5, 0.4379], ["Ga", 0.5, 0.8333, 0.4379], ["Ga", 0.5, 0.3333, 0.4379], ["Ga", 0.6667, 0.6667, 0.4379], ["Ga", 0.8333, 1.0, 0.4379], ["Ga", 0.6667, 0.1667, 0.4379], ["Ga", 0.8333, 0.5, 0.4379], ["Ga", 0.0, 0.8333, 0.4379], ["Ga", 1.0, 0.3333, 0.4379], ["N", 0.0, 0.5, 0.4241], ["N", 0.1667, 0.8333, 0.4241], ["N", 0.0, 0.0, 0.4241], ["N", 0.1667, 0.3333, 0.4241], ["N", 0.3333, 0.6667, 0.4241], ["N", 0.3333, 0.1667, 0.4241], ["N", 0.5, 0.5, 0.4241], ["N", 0.6667, 0.8333, 0.4241], ["N", 0.5, 0.0, 0.4241], ["N", 0.6667, 0.3333, 0.4241], ["N", 0.8333, 0.6667, 0.4241], ["N", 0.8333, 0.1667, 0.4241], ["Ga", 0.0, 0.5, 0.3818], ["Ga", 0.1667, 0.8333, 0.3818], ["Ga", 0.0, 0.0, 0.3818], ["Ga", 0.1667, 0.3333, 0.3818], ["Ga", 0.3333, 0.6667, 0.3818], ["Ga", 0.3333, 0.1667, 0.3818], ["Ga", 0.5, 0.5, 0.3818], ["Ga", 0.6667, 0.8333, 0.3818], ["Ga", 0.5, 0.0, 0.3818], ["Ga", 0.6667, 0.3333, 0.3818], ["Ga", 0.8333, 0.6667, 0.3818], ["Ga", 0.8333, 0.1667, 0.3818], ["N", 0.1667, 0.6667, 0.368], ["N", 0.3333, 1.0, 0.368], ["N", 0.1667, 0.1667, 0.368], ["N", 0.3333, 0.5, 0.368], ["N", 0.5, 0.8333, 0.368], ["N", 0.5, 0.3333, 0.368], ["N", 0.6667, 0.6667, 0.368], ["N", 0.8333, 1.0, 0.368], ["N", 0.6667, 0.1667, 0.368], ["N", 0.8333, 0.5, 0.368], ["N", 0.0, 0.8333, 0.368], ["N", 1.0, 0.3333, 0.368], ["H", 0.3333, 1.0, 0.3459], ["H", 0.1667, 0.1667, 0.3459], ["H", 0.3333, 0.5, 0.3459], ["H", 0.5, 0.8333, 0.3459], ["H", 0.6667, 0.6667, 0.3459], ["H", 0.6667, 0.1667, 0.3459], ["H", 0.8333, 0.5, 0.3459], ["H", 0.0, 0.8333, 0.3459], ["H", 1.0, 0.3333, 0.3459], ["Ga", 0.9994, 0.5018, 0.0016], ["Ga", 0.1614, 0.8291, 0.0004], ["Ga", 0.9936, 0.9965, 0.0028], ["Ga", 0.1578, 0.3266, 0.001], ["Ga", 0.3277, 0.6661, 0.0004], ["Ga", 0.3299, 0.1642, 0.9985], ["Ga", 0.4905, 0.4985, 0.9972], ["Ga", 0.6595, 0.828, 0.0003], ["Ga", 0.5, 0.0019, 0.0], ["Ga", 0.6707, 0.3355, 1.0], ["Ga", 0.8212, 0.6648, 0.9983], ["Ga", 0.8296, 0.1585, 0.0025], ["N", 0.1654, 0.6673, 0.0148], ["N", 0.3306, 0.998, 0.0131], ["N", 0.1653, 0.1653, 0.0145], ["N", 0.3265, 0.4971, 0.0129], ["N", 0.4941, 0.8324, 0.0136], ["N", 0.4985, 0.3341, 0.0107], ["N", 0.6551, 0.6601, 0.0139], ["N", 0.8251, 0.989, 0.0161], ["N", 0.6638, 0.1672, 0.0145], ["N", 0.8319, 0.5027, 0.0141], ["N", 0.9934, 0.8272, 0.0135], ["N", 0.996, 0.3331, 0.0146], ["Ga", 0.1669, 0.667, 0.0566], ["Ga", 0.3333, 0.9999, 0.0556], ["Ga", 0.1672, 0.1668, 0.0564], ["Ga", 0.3333, 0.4998, 0.0557], ["Ga", 0.4996, 0.8335, 0.056], ["Ga", 0.5, 0.334, 0.0549], ["Ga", 0.6654, 0.6657, 0.0558], ["Ga", 0.832, 0.998, 0.0572], ["Ga", 0.6662, 0.1669, 0.0563], ["Ga", 0.8331, 0.5008, 0.056], ["Ga", 0.9987, 0.8316, 0.0559], ["Ga", 0.9999, 0.3337, 0.0565], ["N", 0.0, 0.5, 0.07], ["N", 0.1667, 0.8333, 0.07], ["N", 0.0, 0.0, 0.07], ["N", 0.1667, 0.3333, 0.07], ["N", 0.3333, 0.6667, 0.07], ["N", 0.3333, 0.1667, 0.07], ["N", 0.5, 0.5, 0.07], ["N", 0.6667, 0.8333, 0.07], ["N", 0.5, 0.0, 0.07], ["N", 0.6667, 0.3333, 0.07], ["N", 0.8333, 0.6667, 0.07], ["N", 0.8333, 0.1667, 0.07], ["Ga", 0.0, 0.5, 0.1122], ["Ga", 0.1667, 0.8333, 0.1122], ["Ga", 0.0, 0.0, 0.1122], ["Ga", 0.1667, 0.3333, 0.1122], ["Ga", 0.3333, 0.6667, 0.1122], ["Ga", 0.3333, 0.1667, 0.1122], ["Ga", 0.5, 0.5, 0.1122], ["Ga", 0.6667, 0.8333, 0.1122], ["Ga", 0.5, 0.0, 0.1122], ["Ga", 0.6667, 0.3333, 0.1122], ["Ga", 0.8333, 0.6667, 0.1122], ["Ga", 0.8333, 0.1667, 0.1122], ["N", 0.1667, 0.6667, 0.1261], ["N", 0.3333, 1.0, 0.1261], ["N", 0.1667, 0.1667, 0.1261], ["N", 0.3333, 0.5, 0.1261], ["N", 0.5, 0.8333, 0.1261], ["N", 0.5, 0.3333, 0.1261], ["N", 0.6667, 0.6667, 0.1261], ["N", 0.8333, 1.0, 0.1261], ["N", 0.6667, 0.1667, 0.1261], ["N", 0.8333, 0.5, 0.1261], ["N", 0.0, 0.8333, 0.1261], ["N", 1.0, 0.3333, 0.1261], ["Ga", 0.1667, 0.6667, 0.1684], ["Ga", 0.3333, 1.0, 0.1684], ["Ga", 0.1667, 0.1667, 0.1684], ["Ga", 0.3333, 0.5, 0.1684], ["Ga", 0.5, 0.8333, 0.1684], ["Ga", 0.5, 0.3333, 0.1684], ["Ga", 0.6667, 0.6667, 0.1684], ["Ga", 0.8333, 1.0, 0.1684], ["Ga", 0.6667, 0.1667, 0.1684], ["Ga", 0.8333, 0.5, 0.1684], ["Ga", 0.0, 0.8333, 0.1684], ["Ga", 1.0, 0.3333, 0.1684], ["N", 0.0, 0.5, 0.1822], ["N", 0.1667, 0.8333, 0.1822], ["N", 0.0, 0.0, 0.1822], ["N", 0.1667, 0.3333, 0.1822], ["N", 0.3333, 0.6667, 0.1822], ["N", 0.3333, 0.1667, 0.1822], ["N", 0.5, 0.5, 0.1822], ["N", 0.6667, 0.8333, 0.1822], ["N", 0.5, 0.0, 0.1822], ["N", 0.6667, 0.3333, 0.1822], ["N", 0.8333, 0.6667, 0.1822], ["N", 0.8333, 0.1667, 0.1822], ["Ga", 0.0, 0.5, 0.2245], ["Ga", 0.1667, 0.8333, 0.2245], ["Ga", 0.0, 0.0, 0.2245], ["Ga", 0.1667, 0.3333, 0.2245], ["Ga", 0.3333, 0.6667, 0.2245], ["Ga", 0.3333, 0.1667, 0.2245], ["Ga", 0.5, 0.5, 0.2245], ["Ga", 0.6667, 0.8333, 0.2245], ["Ga", 0.5, 0.0, 0.2245], ["Ga", 0.6667, 0.3333, 0.2245], ["Ga", 0.8333, 0.6667, 0.2245], ["Ga", 0.8333, 0.1667, 0.2245], ["N", 0.1667, 0.6667, 0.2383], ["N", 0.3333, 1.0, 0.2383], ["N", 0.1667, 0.1667, 0.2383], ["N", 0.3333, 0.5, 0.2383], ["N", 0.5, 0.8333, 0.2383], ["N", 0.5, 0.3333, 0.2383], ["N", 0.6667, 0.6667, 0.2383], ["N", 0.8333, 1.0, 0.2383], ["N", 0.6667, 0.1667, 0.2383], ["N", 0.8333, 0.5, 0.2383], ["N", 0.0, 0.8333, 0.2383], ["N", 1.0, 0.3333, 0.2383], ["H", 0.3333, 1.0, 0.2604], ["H", 0.1667, 0.1667, 0.2604], ["H", 0.3333, 0.5, 0.2604], ["H", 0.5, 0.8333, 0.2604], ["H", 0.6667, 0.6667, 0.2604], ["H", 0.6667, 0.1667, 0.2604], ["H", 0.8333, 0.5, 0.2604], ["H", 0.0, 0.8333, 0.2604], ["H", 1.0, 0.3333, 0.2604], ["O", 0.9553, 0.3595, 0.7852], ["Hf", 0.4671, 0.4187, 0.7794], ["O", 0.8477, 0.3574, 0.6864], ["N", 0.178, 0.5024, 0.911], ["O", 0.5347, 0.0117, 0.9597], ["Al", 0.2385, 0.9733, 0.8711], ["O", 0.7248, 0.348, 0.96], ["Al", 0.8329, 0.0289, 0.8281], ["N", 0.7286, 0.5389, 0.6922], ["O", 0.0095, 0.0128, 0.9634], ["Al", 0.8192, 0.492, 0.661], ["O", 0.5828, 0.9188, 0.8593], ["O", 0.3034, 0.6509, 0.9592], ["N", 0.424, 0.5705, 0.7808], ["Al", 0.5444, 0.3931, 0.7026], ["Al", 0.1788, 0.9032, 0.8095], ["Hf", 0.5491, 0.0733, 0.7811], ["N", 0.838, 0.1319, 0.9639], ["O", 0.8804, 0.4844, 0.8149], ["Al", 0.7, 0.4119, 0.8175], ["O", 0.6199, 0.6941, 0.8472], ["N", 0.6556, 0.8089, 0.7538], ["Hf", 0.9692, 0.8866, 0.7688], ["Hf", 0.1557, 0.9965, 0.94], ["O", 0.741, 0.1057, 0.763], ["O", 0.2234, 0.3522, 0.6456], ["Al", 0.2721, 0.4812, 0.9438], ["Hf", 0.0162, 0.3734, 0.7086], ["Al", 0.7978, 0.4574, 0.8859], ["O", 0.5345, 0.2259, 0.6969], ["Hf", 0.3627, 0.5244, 0.6708], ["O", 0.4422, 0.4969, 0.9549], ["Hf", 0.9601, 0.3462, 0.8287], ["O", 0.7057, 0.2833, 0.9007], ["Al", 0.153, 0.6565, 0.6648], ["O", 0.3043, 0.6494, 0.6464], ["O", 0.3254, 0.931, 0.6957], ["O", 0.3745, 0.3606, 0.6901], ["O", 0.5439, 0.4531, 0.7388], ["O", 0.5155, 0.5425, 0.6428], ["O", 0.9946, 0.5405, 0.6456], ["O", 0.7276, 0.0584, 0.7029], ["O", 0.0206, 0.2035, 0.6909], ["O", 0.5346, 0.8881, 0.8035], ["O", 0.6472, 0.7926, 0.908], ["O", 0.2606, 0.2908, 0.7836], ["Hf", 0.6794, 0.1755, 0.6739], ["Hf", 0.1479, 0.6741, 0.9293], ["Al", 0.3892, 0.0926, 0.7154], ["O", 0.1584, 0.8265, 0.9593], ["Hf", 0.6857, 0.6831, 0.7275], ["O", 0.1635, 0.0793, 0.8613], ["Hf", 0.8498, 0.0023, 0.6721], ["O", 0.3143, 0.1248, 0.6463], ["Al", 0.9337, 0.1956, 0.7702], ["O", 0.9204, 0.2329, 0.9159], ["O", 0.9366, 0.4199, 0.8686], ["O", 0.1266, 0.0279, 0.8033], ["O", 0.1471, 0.3204, 0.9599], ["O", 0.1701, 0.6255, 0.7781], ["O", 0.1822, 0.8965, 0.9052], ["O", 0.0822, 0.332, 0.7461], ["Al", 0.8483, 0.5227, 0.9478], ["Hf", 0.5444, 0.4995, 0.8612], ["O", 0.9342, 0.5685, 0.913], ["O", 0.2225, 0.0744, 0.703], ["Hf", 0.1888, 0.2226, 0.8239], ["O", 0.632, 0.0281, 0.909], ["O", 0.5079, 0.0299, 0.6472], ["O", 0.8558, 0.9747, 0.8641], ["O", 0.3172, 0.1395, 0.9589], ["Al", 0.6762, 0.6557, 0.6626], ["O", 0.693, 0.3319, 0.6442], ["Hf", 0.394, 0.8561, 0.8377], ["O", 0.7937, 0.1258, 0.6463], ["Hf", 0.6321, 0.1228, 0.872], ["O", 0.3562, 0.7662, 0.9086], ["N", 0.7763, 0.6315, 0.9584], ["O", 0.7114, 0.8256, 0.6473], ["Hf", 0.1826, 0.1811, 0.6718], ["N", 0.8546, 0.6805, 0.7485], ["O", 0.0671, 0.0982, 0.9152], ["Al", 0.0272, 0.0934, 0.879], ["O", 0.5488, 0.6445, 0.6919], ["O", 0.1183, 0.903, 0.7441], ["O", 0.93, 0.0448, 0.753], ["O", 0.1805, 0.5342, 0.6909], ["O", 0.1953, 0.846, 0.8445], ["O", 0.0093, 0.543, 0.962], ["Hf", 0.6253, 0.6224, 0.9321], ["O", 0.0576, 0.2562, 0.8645], ["Al", 0.6772, 0.8365, 0.8713], ["Hf", 0.7303, 0.186, 0.939], ["O", 0.676, 0.4057, 0.855], ["O", 0.0269, 0.7648, 0.7946], ["O", 0.4279, 0.0396, 0.8645], ["O", 0.6126, 0.7803, 0.9614], ["O", 0.4514, 0.0903, 0.7488], ["O", 0.8145, 0.8652, 0.7044], ["O", 0.3208, 0.6673, 0.8518], ["O", 0.8025, 0.8865, 0.8066], ["Al", 0.8906, 0.5999, 0.7166], ["O", 0.3844, 0.3486, 0.8384], ["O", 0.6307, 0.5169, 0.8063], ["O", 0.7743, 0.1563, 0.8383], ["O", 0.9451, 0.4926, 0.7346], ["N", 0.0182, 0.0291, 0.6491], ["O", 0.9732, 0.165, 0.8089], ["Al", 0.3381, 0.9843, 0.6583], ["O", 0.8042, 0.6319, 0.6424], ["O", 0.1667, 0.4116, 0.8205], ["O", 0.6033, 0.2508, 0.8001], ["O", 0.049, 0.7094, 0.6944], ["O", 0.4364, 0.5376, 0.8924], ["O", 0.3555, 0.9557, 0.8022], ["Al", 0.9927, 0.1603, 0.944], ["Hf", 0.5255, 0.8574, 0.9345], ["Al", 0.1472, 0.8826, 0.7085], ["O", 0.2028, 0.8236, 0.6453], ["Al", 0.7571, 0.9834, 0.7368], ["O", 0.678, 0.5331, 0.8987], ["Hf", 0.9744, 0.5758, 0.7763], ["Al", 0.0289, 0.3621, 0.8918], ["Hf", 0.6005, 0.7545, 0.7952], ["Hf", 0.2097, 0.4692, 0.7793], ["Al", 0.3271, 0.612, 0.8866]]}, "structure_after_r2scan": {"lattice_angstrom": [[9.567, 5.524, 0.0], [-9.567, 5.524, 0.0], [0.0, 0.0, 46.279]], "sites_fractional": [["Ga", 0.0008, 0.5051, 0.6062], ["Ga", 0.169, 0.8322, 0.6053], ["Ga", 0.0058, 0.0049, 0.6097], ["Ga", 0.1748, 0.3382, 0.6067], ["Ga", 0.334, 0.6695, 0.6064], ["Ga", 0.3335, 0.1663, 0.6066], ["Ga", 0.5036, 0.506, 0.6042], ["Ga", 0.6757, 0.8347, 0.6077], ["Ga", 0.5076, 0.0061, 0.6066], ["Ga", 0.6699, 0.3356, 0.605], ["Ga", 0.8352, 0.668, 0.604], ["Ga", 0.8332, 0.1655, 0.6066], ["N", 0.1682, 0.667, 0.5915], ["N", 0.3376, 0.001, 0.5925], ["N", 0.1701, 0.1699, 0.5926], ["N", 0.3361, 0.5053, 0.5916], ["N", 0.5063, 0.8367, 0.5946], ["N", 0.5008, 0.3348, 0.5933], ["N", 0.6704, 0.671, 0.5908], ["N", 0.8383, 0.0022, 0.5929], ["N", 0.6702, 0.1692, 0.5917], ["N", 0.8356, 0.5009, 0.591], ["N", 0.0046, 0.8378, 0.5933], ["N", 0.003, 0.3358, 0.5949], ["Ga", 0.1668, 0.6665, 0.5499], ["Ga", 0.3341, 0.0003, 0.5503], ["Ga", 0.1665, 0.1666, 0.5507], ["Ga", 0.3332, 0.5006, 0.5499], ["Ga", 0.5014, 0.8338, 0.5512], ["Ga", 0.4997, 0.3331, 0.5504], ["Ga", 0.6672, 0.6679, 0.5495], ["Ga", 0.8343, 0.9999, 0.5509], ["Ga", 0.6671, 0.1667, 0.55], ["Ga", 0.8338, 0.5001, 0.5496], ["Ga", 0.0009, 0.835, 0.5507], ["Ga", 0.0004, 0.3336, 0.5511], ["N", 0.0, 0.5, 0.5363], ["N", 0.1667, 0.8333, 0.5363], ["N", 0.0, 0.0, 0.5363], ["N", 0.1667, 0.3333, 0.5363], ["N", 0.3333, 0.6667, 0.5363], ["N", 0.3333, 0.1667, 0.5363], ["N", 0.5, 0.5, 0.5363], ["N", 0.6667, 0.8333, 0.5363], ["N", 0.5, 0.0, 0.5363], ["N", 0.6667, 0.3333, 0.5363], ["N", 0.8333, 0.6667, 0.5363], ["N", 0.8333, 0.1667, 0.5363], ["Ga", 0.0, 0.5, 0.494], ["Ga", 0.1667, 0.8333, 0.494], ["Ga", 0.0, 0.0, 0.494], ["Ga", 0.1667, 0.3333, 0.494], ["Ga", 0.3333, 0.6667, 0.494], ["Ga", 0.3333, 0.1667, 0.494], ["Ga", 0.5, 0.5, 0.494], ["Ga", 0.6667, 0.8333, 0.494], ["Ga", 0.5, 0.0, 0.494], ["Ga", 0.6667, 0.3333, 0.494], ["Ga", 0.8333, 0.6667, 0.494], ["Ga", 0.8333, 0.1667, 0.494], ["N", 0.1667, 0.6667, 0.4802], ["N", 0.3333, 1.0, 0.4802], ["N", 0.1667, 0.1667, 0.4802], ["N", 0.3333, 0.5, 0.4802], ["N", 0.5, 0.8333, 0.4802], ["N", 0.5, 0.3333, 0.4802], ["N", 0.6667, 0.6667, 0.4802], ["N", 0.8333, 1.0, 0.4802], ["N", 0.6667, 0.1667, 0.4802], ["N", 0.8333, 0.5, 0.4802], ["N", 0.0, 0.8333, 0.4802], ["N", 1.0, 0.3333, 0.4802], ["Ga", 0.1667, 0.6667, 0.4379], ["Ga", 0.3333, 1.0, 0.4379], ["Ga", 0.1667, 0.1667, 0.4379], ["Ga", 0.3333, 0.5, 0.4379], ["Ga", 0.5, 0.8333, 0.4379], ["Ga", 0.5, 0.3333, 0.4379], ["Ga", 0.6667, 0.6667, 0.4379], ["Ga", 0.8333, 1.0, 0.4379], ["Ga", 0.6667, 0.1667, 0.4379], ["Ga", 0.8333, 0.5, 0.4379], ["Ga", 0.0, 0.8333, 0.4379], ["Ga", 1.0, 0.3333, 0.4379], ["N", 0.0, 0.5, 0.4241], ["N", 0.1667, 0.8333, 0.4241], ["N", 0.0, 0.0, 0.4241], ["N", 0.1667, 0.3333, 0.4241], ["N", 0.3333, 0.6667, 0.4241], ["N", 0.3333, 0.1667, 0.4241], ["N", 0.5, 0.5, 0.4241], ["N", 0.6667, 0.8333, 0.4241], ["N", 0.5, 0.0, 0.4241], ["N", 0.6667, 0.3333, 0.4241], ["N", 0.8333, 0.6667, 0.4241], ["N", 0.8333, 0.1667, 0.4241], ["Ga", 0.0, 0.5, 0.3818], ["Ga", 0.1667, 0.8333, 0.3818], ["Ga", 0.0, 0.0, 0.3818], ["Ga", 0.1667, 0.3333, 0.3818], ["Ga", 0.3333, 0.6667, 0.3818], ["Ga", 0.3333, 0.1667, 0.3818], ["Ga", 0.5, 0.5, 0.3818], ["Ga", 0.6667, 0.8333, 0.3818], ["Ga", 0.5, 0.0, 0.3818], ["Ga", 0.6667, 0.3333, 0.3818], ["Ga", 0.8333, 0.6667, 0.3818], ["Ga", 0.8333, 0.1667, 0.3818], ["N", 0.1667, 0.6667, 0.368], ["N", 0.3333, 1.0, 0.368], ["N", 0.1667, 0.1667, 0.368], ["N", 0.3333, 0.5, 0.368], ["N", 0.5, 0.8333, 0.368], ["N", 0.5, 0.3333, 0.368], ["N", 0.6667, 0.6667, 0.368], ["N", 0.8333, 1.0, 0.368], ["N", 0.6667, 0.1667, 0.368], ["N", 0.8333, 0.5, 0.368], ["N", 0.0, 0.8333, 0.368], ["N", 1.0, 0.3333, 0.368], ["H", 0.3333, 1.0, 0.3459], ["H", 0.1667, 0.1667, 0.3459], ["H", 0.3333, 0.5, 0.3459], ["H", 0.5, 0.8333, 0.3459], ["H", 0.6667, 0.6667, 0.3459], ["H", 0.6667, 0.1667, 0.3459], ["H", 0.8333, 0.5, 0.3459], ["H", 0.0, 0.8333, 0.3459], ["H", 1.0, 0.3333, 0.3459], ["Ga", 0.0, 0.5012, 0.0019], ["Ga", 0.1629, 0.8293, 0.0002], ["Ga", 0.9946, 0.9959, 0.0022], ["Ga", 0.1594, 0.3259, 0.0009], ["Ga", 0.327, 0.6635, 0.0008], ["Ga", 0.3309, 0.1641, 0.9985], ["Ga", 0.4926, 0.4987, 0.9964], ["Ga", 0.6604, 0.8274, 0.9992], ["Ga", 0.5017, 0.002, 0.9996], ["Ga", 0.6717, 0.3356, 0.0003], ["Ga", 0.8221, 0.6644, 0.9974], ["Ga", 0.8307, 0.1573, 0.0018], ["N", 0.1656, 0.6674, 0.0151], ["N", 0.3323, 0.998, 0.013], ["N", 0.166, 0.1644, 0.0145], ["N", 0.3287, 0.4957, 0.013], ["N", 0.4954, 0.8315, 0.0131], ["N", 0.4996, 0.3344, 0.0108], ["N", 0.6565, 0.6603, 0.0133], ["N", 0.826, 0.9878, 0.0157], ["N", 0.6656, 0.167, 0.0144], ["N", 0.833, 0.5035, 0.0142], ["N", 0.9944, 0.8268, 0.0132], ["N", 0.9972, 0.3323, 0.0144], ["Ga", 0.1669, 0.6673, 0.0567], ["Ga", 0.3335, 0.9998, 0.0555], ["Ga", 0.1671, 0.1666, 0.0563], ["Ga", 0.3335, 0.4994, 0.0556], ["Ga", 0.5, 0.8336, 0.0557], ["Ga", 0.4999, 0.3342, 0.0548], ["Ga", 0.6655, 0.6658, 0.0554], ["Ga", 0.832, 0.9977, 0.0569], ["Ga", 0.6664, 0.1668, 0.0562], ["Ga", 0.8333, 0.5012, 0.056], ["Ga", 0.9986, 0.8314, 0.0556], ["Ga", 0.9999, 0.3335, 0.0564], ["N", 0.0, 0.5, 0.07], ["N", 0.1667, 0.8333, 0.07], ["N", 0.0, 0.0, 0.07], ["N", 0.1667, 0.3333, 0.07], ["N", 0.3333, 0.6667, 0.07], ["N", 0.3333, 0.1667, 0.07], ["N", 0.5, 0.5, 0.07], ["N", 0.6667, 0.8333, 0.07], ["N", 0.5, 0.0, 0.07], ["N", 0.6667, 0.3333, 0.07], ["N", 0.8333, 0.6667, 0.07], ["N", 0.8333, 0.1667, 0.07], ["Ga", 0.0, 0.5, 0.1122], ["Ga", 0.1667, 0.8333, 0.1122], ["Ga", 0.0, 0.0, 0.1122], ["Ga", 0.1667, 0.3333, 0.1122], ["Ga", 0.3333, 0.6667, 0.1122], ["Ga", 0.3333, 0.1667, 0.1122], ["Ga", 0.5, 0.5, 0.1122], ["Ga", 0.6667, 0.8333, 0.1122], ["Ga", 0.5, 0.0, 0.1122], ["Ga", 0.6667, 0.3333, 0.1122], ["Ga", 0.8333, 0.6667, 0.1122], ["Ga", 0.8333, 0.1667, 0.1122], ["N", 0.1667, 0.6667, 0.1261], ["N", 0.3333, 1.0, 0.1261], ["N", 0.1667, 0.1667, 0.1261], ["N", 0.3333, 0.5, 0.1261], ["N", 0.5, 0.8333, 0.1261], ["N", 0.5, 0.3333, 0.1261], ["N", 0.6667, 0.6667, 0.1261], ["N", 0.8333, 1.0, 0.1261], ["N", 0.6667, 0.1667, 0.1261], ["N", 0.8333, 0.5, 0.1261], ["N", 0.0, 0.8333, 0.1261], ["N", 1.0, 0.3333, 0.1261], ["Ga", 0.1667, 0.6667, 0.1684], ["Ga", 0.3333, 1.0, 0.1684], ["Ga", 0.1667, 0.1667, 0.1684], ["Ga", 0.3333, 0.5, 0.1684], ["Ga", 0.5, 0.8333, 0.1684], ["Ga", 0.5, 0.3333, 0.1684], ["Ga", 0.6667, 0.6667, 0.1684], ["Ga", 0.8333, 1.0, 0.1684], ["Ga", 0.6667, 0.1667, 0.1684], ["Ga", 0.8333, 0.5, 0.1684], ["Ga", 0.0, 0.8333, 0.1684], ["Ga", 1.0, 0.3333, 0.1684], ["N", 0.0, 0.5, 0.1822], ["N", 0.1667, 0.8333, 0.1822], ["N", 0.0, 0.0, 0.1822], ["N", 0.1667, 0.3333, 0.1822], ["N", 0.3333, 0.6667, 0.1822], ["N", 0.3333, 0.1667, 0.1822], ["N", 0.5, 0.5, 0.1822], ["N", 0.6667, 0.8333, 0.1822], ["N", 0.5, 0.0, 0.1822], ["N", 0.6667, 0.3333, 0.1822], ["N", 0.8333, 0.6667, 0.1822], ["N", 0.8333, 0.1667, 0.1822], ["Ga", 0.0, 0.5, 0.2245], ["Ga", 0.1667, 0.8333, 0.2245], ["Ga", 0.0, 0.0, 0.2245], ["Ga", 0.1667, 0.3333, 0.2245], ["Ga", 0.3333, 0.6667, 0.2245], ["Ga", 0.3333, 0.1667, 0.2245], ["Ga", 0.5, 0.5, 0.2245], ["Ga", 0.6667, 0.8333, 0.2245], ["Ga", 0.5, 0.0, 0.2245], ["Ga", 0.6667, 0.3333, 0.2245], ["Ga", 0.8333, 0.6667, 0.2245], ["Ga", 0.8333, 0.1667, 0.2245], ["N", 0.1667, 0.6667, 0.2383], ["N", 0.3333, 1.0, 0.2383], ["N", 0.1667, 0.1667, 0.2383], ["N", 0.3333, 0.5, 0.2383], ["N", 0.5, 0.8333, 0.2383], ["N", 0.5, 0.3333, 0.2383], ["N", 0.6667, 0.6667, 0.2383], ["N", 0.8333, 1.0, 0.2383], ["N", 0.6667, 0.1667, 0.2383], ["N", 0.8333, 0.5, 0.2383], ["N", 0.0, 0.8333, 0.2383], ["N", 1.0, 0.3333, 0.2383], ["H", 0.3333, 1.0, 0.2604], ["H", 0.1667, 0.1667, 0.2604], ["H", 0.3333, 0.5, 0.2604], ["H", 0.5, 0.8333, 0.2604], ["H", 0.6667, 0.6667, 0.2604], ["H", 0.6667, 0.1667, 0.2604], ["H", 0.8333, 0.5, 0.2604], ["H", 0.0, 0.8333, 0.2604], ["H", 1.0, 0.3333, 0.2604], ["O", 0.9675, 0.3729, 0.785], ["Hf", 0.4854, 0.422, 0.783], ["O", 0.8491, 0.3685, 0.687], ["N", 0.1906, 0.5052, 0.9106], ["O", 0.5413, 0.017, 0.9597], ["Al", 0.2527, 0.9927, 0.8705], ["O", 0.7281, 0.351, 0.9609], ["Al", 0.8416, 0.0431, 0.8267], ["N", 0.7288, 0.5486, 0.6927], ["O", 0.0113, 0.0104, 0.9629], ["Al", 0.822, 0.4999, 0.6618], ["O", 0.5981, 0.9439, 0.859], ["O", 0.2881, 0.6339, 0.961], ["N", 0.4454, 0.578, 0.7828], ["Al", 0.5462, 0.4024, 0.704], ["Al", 0.1897, 0.9166, 0.8089], ["Hf", 0.5587, 0.0876, 0.7799], ["N", 0.8397, 0.1267, 0.9634], ["O", 0.8934, 0.4954, 0.8158], ["Al", 0.7125, 0.412, 0.8183], ["O", 0.6252, 0.7134, 0.8459], ["N", 0.6496, 0.8247, 0.7534], ["Hf", 0.9725, 0.8945, 0.7691], ["Hf", 0.1612, 0.9993, 0.9395], ["O", 0.7529, 0.1221, 0.7625], ["O", 0.2269, 0.3583, 0.6456], ["Al", 0.2764, 0.4789, 0.944], ["Hf", 0.0178, 0.3841, 0.7091], ["Al", 0.8132, 0.4672, 0.8853], ["O", 0.5357, 0.2355, 0.6969], ["Hf", 0.3638, 0.5317, 0.6711], ["O", 0.4496, 0.5009, 0.9537], ["Hf", 0.9761, 0.3596, 0.8286], ["O", 0.7244, 0.3026, 0.9032], ["Al", 0.1538, 0.6632, 0.6647], ["O", 0.3039, 0.6541, 0.6461], ["O", 0.3248, 0.9384, 0.6952], ["O", 0.376, 0.3702, 0.691], ["O", 0.5483, 0.4569, 0.7407], ["O", 0.5161, 0.5503, 0.6429], ["O", 0.9959, 0.5472, 0.6456], ["O", 0.7321, 0.0748, 0.7028], ["O", 0.0225, 0.2155, 0.6906], ["O", 0.5457, 0.9078, 0.8037], ["O", 0.6648, 0.809, 0.9067], ["O", 0.2777, 0.3027, 0.7831], ["Hf", 0.6803, 0.1855, 0.6742], ["Hf", 0.1547, 0.6694, 0.9313], ["Al", 0.3909, 0.0999, 0.715], ["O", 0.1614, 0.8271, 0.9592], ["Hf", 0.6772, 0.6935, 0.7288], ["O", 0.1756, 0.0957, 0.8606], ["Hf", 0.8482, 0.0108, 0.6718], ["O", 0.3132, 0.1306, 0.6464], ["Al", 0.9449, 0.2083, 0.7696], ["O", 0.9306, 0.2418, 0.9165], ["O", 0.9503, 0.4302, 0.8688], ["O", 0.1351, 0.0391, 0.803], ["O", 0.1515, 0.3179, 0.9599], ["O", 0.1886, 0.6346, 0.7784], ["O", 0.1981, 0.9173, 0.9043], ["O", 0.0932, 0.3451, 0.7457], ["Al", 0.8514, 0.5238, 0.9472], ["Hf", 0.562, 0.5169, 0.8579], ["O", 0.9464, 0.5762, 0.9133], ["O", 0.2247, 0.0837, 0.7035], ["Hf", 0.1995, 0.232, 0.8234], ["O", 0.6419, 0.0476, 0.9079], ["O", 0.5083, 0.0377, 0.6471], ["O", 0.8664, 0.989, 0.8624], ["O", 0.3201, 0.1425, 0.959], ["Al", 0.6768, 0.6597, 0.6632], ["O", 0.697, 0.3405, 0.6444], ["Hf", 0.4074, 0.8758, 0.8383], ["O", 0.7929, 0.133, 0.6461], ["Hf", 0.6473, 0.1546, 0.8708], ["O", 0.3691, 0.7695, 0.9112], ["N", 0.777, 0.6318, 0.957], ["O", 0.714, 0.8311, 0.6476], ["Hf", 0.1826, 0.1892, 0.6726], ["N", 0.8499, 0.6971, 0.7487], ["O", 0.0713, 0.101, 0.9146], ["Al", 0.0358, 0.1027, 0.8783], ["O", 0.5484, 0.6515, 0.692], ["O", 0.1221, 0.9095, 0.7442], ["O", 0.9372, 0.0555, 0.7527], ["O", 0.1807, 0.5438, 0.6911], ["O", 0.2088, 0.8638, 0.8442], ["O", 0.0084, 0.5399, 0.9624], ["Hf", 0.6323, 0.6306, 0.9298], ["O", 0.0663, 0.2661, 0.8641], ["Al", 0.6874, 0.8554, 0.87], ["Hf", 0.7396, 0.195, 0.9391], ["O", 0.6802, 0.3691, 0.8551], ["O", 0.0394, 0.7742, 0.7943], ["O", 0.4409, 0.0599, 0.8645], ["O", 0.6158, 0.7807, 0.9599], ["O", 0.4577, 0.0871, 0.747], ["O", 0.8067, 0.881, 0.7059], ["O", 0.335, 0.6881, 0.8532], ["O", 0.8131, 0.9002, 0.8051], ["Al", 0.8893, 0.6138, 0.7178], ["O", 0.3978, 0.3579, 0.8368], ["O", 0.6449, 0.5247, 0.8134], ["O", 0.7853, 0.1735, 0.8364], ["O", 0.9519, 0.5102, 0.7352], ["N", 0.0188, 0.0359, 0.6497], ["O", 0.9856, 0.1784, 0.8082], ["Al", 0.3379, 0.9906, 0.658], ["O", 0.8038, 0.636, 0.6426], ["O", 0.1823, 0.4229, 0.82], ["O", 0.6064, 0.2759, 0.7946], ["O", 0.046, 0.7192, 0.6945], ["O", 0.4561, 0.5526, 0.8908], ["O", 0.3686, 0.9766, 0.8022], ["Al", 0.9972, 0.1603, 0.9436], ["Hf", 0.5474, 0.8766, 0.9326], ["Al", 0.1485, 0.8911, 0.7085], ["O", 0.2037, 0.829, 0.6451], ["Al", 0.7652, 0.9945, 0.7357], ["O", 0.6993, 0.5506, 0.8933], ["Hf", 0.9938, 0.5856, 0.7771], ["Al", 0.0383, 0.368, 0.8919], ["Hf", 0.6081, 0.7732, 0.7951], ["Hf", 0.231, 0.4792, 0.779], ["Al", 0.3409, 0.6222, 0.887]]}, "definitions": "The barrier for holes is the channel's valence edge less the insulator's, and that for electrons is the insulator's conduction edge less the channel's. By our own rule, the glass's valence edge passes over one filled level for every 20 anions, which in oxides usually puts it 0.2 to 0.7 eV under the highest, and with nitrogen can put it further. Its conduction edge passes over up to as many empty levels that are spread over fewer than ten atoms.", "run_times": ["r²SCAN and HSE06 on the channel's crystal (4 atoms): 11 s on 16 vCPUs (Intel Xeon).", "melt, quench and vibrations of the glass with PET-MAD, 6 runs (112 atoms): 1,191 to 1,265 s each on 4 vCPUs (Intel Xeon).", "r²SCAN relaxation of the glass in the DFT code, 6 runs (112 atoms): 150 to 450 s each on 16 vCPUs (AMD EPYC).", "levels of the glass in the DFT code, once with HSE06 and twice with dielectric-dependent PBE0, 6 runs (112 atoms): 351 to 1,227 s each on 16 vCPUs (AMD EPYC, Intel Xeon).", "melt and quench of the insulator on the channel with PET-MAD, 10 runs (294 atoms): 989 to 1,937 s each on 16 vCPUs (AMD EPYC, Intel Xeon).", "r²SCAN relaxation of the stack in the DFT code, 10 runs (384 atoms): 434 to 1,218 s each on 16 vCPUs (AMD EPYC, Intel Xeon)."]}